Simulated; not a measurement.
{"formula": "Sc2VRu5B2", "space_group": "P4/mbm", "property": "relaxed structure and formation energy", "method": {"name": "r²SCAN", "program": "dft", "known_error": "On alloys and other crystals with few anions or none in our tests, it missed measured formation enthalpies by 0.05 eV per atom and volumes by 1.5% on average. Its competing phases and elements may have used any of our builds. Put on one zero, their energies agreed within 0.13 meV per atom in nine of ten, but about one magnetic run in fifty ended in another state."}, "notes": ["A learned potential took the relaxation's first steps, and DFT finished it. No distortion of lower symmetry was looked for, except any that an order of spins or orbitals brings, so the crystal may be unstable against one.", "The hull is built from a list of measured and predicted phases of these elements, in the same method. Most of those were relaxed by a learned potential and then loosely by DFT, which in a few left the potential's cell as it was.", "In our tests the cohesive energies of 22 transition metals missed by 0.4 eV per atom on average, and a compound carries its elements' errors in proportion.", "The states at the Fermi level are averaged over about 0.1 eV.", "A label such as Ru1 counts that element's sites, in the structure's order.", "Our list of phases has no other structure of this formula, so none was compared."], "structure": {"cell": {"a": 9.302, "c": 3.001}, "sites": [["Sc", "4g", 0.1741, 0.6741, 0], ["V", "2a", 0, 0, 0], ["Ru", "2c", 0, 0.5, 0.5], ["Ru", "8j", 0.071, 0.2115, 0.5], ["B", "4g", 0.3763, 0.8763, 0]], "relaxed_in": "r²SCAN", "before_relaxation": {"source": "a calculated one from the Alexandria database", "space_group": "P4/mbm", "cell": {"a": 9.368, "c": 3.02}, "sites": [["Sc", "4g", 0.1745, 0.6745, 0], ["V", "2a", 0, 0, 0], ["Ru", "2c", 0, 0.5, 0.5], ["Ru", "8j", 0.0708, 0.2118, 0.5], ["B", "4g", 0.3763, 0.8763, 0]]}}, "values": {"formation_energy_eV_per_atom": -0.616, "energy_above_hull_meV_per_atom": 0, "cohesive_energy_eV_per_atom": 6.28, "band_gap_eV": 0.0, "states_at_fermi_level_per_eV_per_atom": 0.64, "unenhanced_sommerfeld_coefficient_mJ_per_K2_per_mol_of_atoms": 1.5, "density_g_per_cm3": 8.54, "volume_Å3_per_atom": 12.98, "magnetic_order": "none", "dimensions_of_bonding": 3, "is_polar": false, "nearest_neighbours_Å": {"Ru–B": 2.2, "V–Ru": 2.56, "Sc–B": 2.66}, "neighbours": {"Sc": "3 B (1 at 2.66 and 2 at 2.81 Å), 10 Ru (2 at 2.74, 4 at 2.83 and 4 at 2.93 Å), 2 Sc at 3.00 Å and 2 V at 3.44 Å", "V": "8 Ru at 2.56 Å, 2 V at 3.00 Å and 4 Sc at 3.44 Å", "Ru1": "4 B at 2.21 Å, 4 Sc at 2.74 Å and 6 Ru (4 at 2.76 and 2 at 3.00 Å)", "Ru2": "2 B at 2.20 Å (86° apart), 2 V at 2.56 Å, 6 Ru at 2.76 to 3.00 Å and 4 Sc (2 at 2.83 and 2 at 2.93 Å)", "B": "6 Ru (4 at 2.20 and 2 at 2.21 Å) and 3 Sc (1 at 2.66 and 2 at 2.81 Å)"}, "lowest_mixture_of_other_formulas": [{"formula": "Sc3V3Ru10B4", "space_group": "Amm2", "share_of_atoms": 0.5, "formation_energy_eV_per_atom": -0.578, "structure_is_by_analogy": true}, {"formula": "Sc2Ru5B4", "space_group": "Pbam", "share_of_atoms": 0.275, "formation_energy_eV_per_atom": -0.683, "structure_is_from": "the Materials Project"}, {"formula": "Sc2VRu3", "space_group": "Cmmm", "share_of_atoms": 0.15, "formation_energy_eV_per_atom": -0.554, "structure_is_from": "Alexandria"}, {"formula": "ScRu2", "space_group": "P6_3/mmc", "share_of_atoms": 0.075, "formation_energy_eV_per_atom": -0.404, "structure_is_from": "the Materials Project"}], "energy_above_that_mixture_meV_per_atom": -26}, "notes_on_the_results": {"notes": ["The formation energy is relative to hcp Sc (ferromagnetic in r²SCAN, unlike the real metal; the moments lower that metal by about 40 meV per Sc atom), bcc V, hcp Ru and α-rhombohedral B.", "The relaxed crystal is itself among the listed phases, one from Alexandria.", "No lower state came from starting with parallel or opposed spins."]}, "run_times": {"relaxation_and_ground_state": ["The learned potential PET-OMat, first guess at the structure, which DFT may not use (20 atoms): 12 s on 4 vCPUs (AMD EPYC).", "r²SCAN single point, 6 runs (20 atoms): from 13 s (144 k-points, light settings) to 39 s (126 k-points, spin-polarised, light settings) on 4 vCPUs (AMD EPYC), summing to 2.4 min.", "r²SCAN single point, 6 runs: from 10 s (20 atoms, 126 k-points, spin-polarised, light settings) to 32 s (40 atoms, 72 k-points, spin-polarised, light settings) on 16 vCPUs (AMD EPYC), summing to 99 s.", "r²SCAN relaxation (20 atoms, 144 k-points, 5 steps): 11 s on 16 vCPUs (AMD EPYC).", "r²SCAN single point with band energies (20 atoms, 162 k-points, bands at 114 k-points): 17 s on 16 vCPUs (AMD EPYC).", "Together these used 44 vCPU-minutes."]}}